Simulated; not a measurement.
{"formula": "Bi2Cu2InO4Te2", "space_group": "I4/mmm", "property": "Bader charges", "method": {"name": "r²SCAN+rVV10, with Bader's analysis of the density", "program": "our DFT code", "known_error": "In our tests on over 100 crystals, our DFT code's and VASP's mean charges of an element differed by 0.01 e in the median, and by about 0.3 e at most, in perchlorates, where our DFT code's match a calculation with all the electrons."}, "notes": ["A Bader charge is not an oxidation state: in a salt it's usually smaller, and in an alloy it also counts how the atoms share the space.", "Our own script averages the atoms' charges, and gives any maximum of the density on a bond between two like atoms of a non-metal or metalloid to those atoms.", "Electrons between the atoms, as in an electride, count as an atom's unless the density has a maximum there.", "The values leave out spin–orbit coupling."], "values": {"mean_charges_e": {"Bi": 1.76, "Cu": 0.21, "In": 2.01, "O": -1.24, "Te": -0.48}, "mean_basin_volumes_Å3": {"Bi": 20.5, "Cu": 13.4, "In": 11.8, "O": 12.8, "Te": 31.7}}, "structure": {"cell": {"a": 3.842, "c": 26.303}, "sites": [["Bi", "4e", 0, 0, 0.4077], ["Cu", "4d", 0, 0.5, 0.25], ["In", "2a", 0, 0, 0], ["O", "8g", 0, 0.5, 0.0498], ["Te", "4e", 0, 0, 0.184]], "relaxed_in": "r²SCAN+rVV10", "starting_structure": "a calculated one from the Alexandria database"}, "ground_state": {"method": "r²SCAN+rVV10", "program": "our DFT code", "energy_above_hull_meV_per_atom": 11, "magnetic_order": "none"}, "notes_on_the_results": {"notes": ["The remaining notes are on the crystal's structure and ground state.", "The ground state's Fermi level lies about 0.6 eV below a gap of about 0.3 eV, with 1 hole between them for every 11 atoms."]}, "run_times": {"this_property": ["Our DFT code, r²SCAN+rVV10 single point with Bader charges (11 atoms, 484 k-points): 40 s on 4 vCPUs (AMD EPYC)."]}}